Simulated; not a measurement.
{"fragment": "Si", "formula": "Si", "covered_by": "F*, 14 in the cell, or 13.9 a nm²", "face": "Rh(111)", "about": "Part of a network of reactions for the thermal atomic layer deposition of Rh on itself. The slab was cut from the crystal at rev-vdW-DF2's lattice (a = 3.811 Å), and is 6.6 Å thick, with its lowest 50% of atoms held. In rev-vdW-DF2's tests of this slab with Cl, CO and an adatom, a finer k-mesh than the energies' moved an energy of adsorption by up to 0.01 eV (0.6%), a wider cell (where the site was the same) by 0.04 eV (2.1%), and more held layers by 0.06 eV (3.0%), where the percentages are of those energies' mean size. The clean slab has no moment in rev-vdW-DF2, but r²SCAN+rVV10 has a magnetic state that is 3 meV an atom lower, which isn't used.", "method": "Plane-wave PAW DFT in our DFT code. rev-vdW-DF2 made the structures and vibrations, from starts that learned potentials proposed, and r²SCAN+rVV10, optB88-vdW and RPBE are single points on those structures. optB88-vdW is close kin to rev-vdW-DF2, so their agreement shows little. RPBE has no dispersion, so it binds large fragments too weakly, to the slab and to each other. A star marks what is adsorbed. Energies are electronic, with no zero-point energy unless they say so. PET-MAD ran with D3 dispersion. The layer's copies are spectators, and whatever the equation names is added to them. Every structure has that same count, which stay whole on the slab but are arranged anew, and its energy is taken against the layer alone, as its own search arranged it, which needn't be the lowest way. What is added can squeeze the spectators into the rest of a small cell, which can cost more than on a wide face at this coverage. Only a metal atom that is added, bare or in a complex, may bond to spectators, and not if one of its ligands is their like. Any other bond to one counts as another species, and so as another step. Whether such a layer would form, or last at a process's temperature, isn't tested here.", "the_layer_alone_in_rev-vdW-DF2": {"copies_by_their_bonds": {"F to 1 Rh": 5, "F to 2 Rh": 5, "F to 3 Rh": 4}}, "known_errors": ["Against 9 binding energies of H, O and small molecules on Ru, Rh and Ir, derived from measurements, the mean absolute error was 0.33 eV (29% of the mean size) in rev-vdW-DF2, 0.49 (43%) in r²SCAN+rVV10, 0.33 (29%) in optB88-vdW and 0.29 (25%) in RPBE. In rev-vdW-DF2, all of them were too strong. RPBE's error is mostly that of NH₃ and two alkanes, which it binds too weakly or not at all. In rev-vdW-DF2, 7 differences between them of over 0.2 eV (0.61 on average) were 25% off, and 100% had the right sign. So rev-vdW-DF2 missed our pass mark (0.2 eV and 25%, with differences under 50% off and 85% right in sign). Trends between faces are barely tested. No measured case had a halogen, a precursor or a large ligand, or was on Mo or a compound.", "No measured case had B, Si, P, a bare cluster or a C–C scission, and the error in an energy of formation grows with each atom.", "That check is of clean faces. Among spectators only two values were checked, water's binding among O on Ru and CO's barrier to burning among O on Rh (with 0.44 of a layer, against the measured 0.5), and the mean absolute error was 0.18 eV (20% of the mean size) in rev-vdW-DF2, 0.33 (37%) in r²SCAN+rVV10, 0.18 (21%) in optB88-vdW and 0.27 (30%) in RPBE. These are too few for a pass.", "A lower arrangement may exist. A fragment that is no step's reactant has seldom had such a start.", "Of 161 random states and tops on covered faces, a search twice as long from another seed found one lower by over 0.1 eV for 29 (18%), by 1.12 eV at most, and only a higher one for 25. It found one for 1 of the 2 that had none.", "In 14 random cases with no spin in the narrower cells, VASP's r²SCAN+rVV10 gave the saddles' heights over their two ends within 0.008 eV of this program's on average (1.0% of their mean size), and 0.04 eV at worst."], "outcome": "The learned potential PET-MAD found no minimum in which it and the layer both stay whole, with no bond between them that would count here as another species. So DFT didn't run it, which doesn't show that it can't bind.", "its_starts": "a spectator rose out of contact with the slab (69 starts); it bonded to a spectator (3 starts)", "run_times": ["a search for a fragment's layers with the learned potential PET-MAD (88 atoms): 1,709 s on 16 vCPUs (AMD EPYC).", "anneals by molecular dynamics, and relaxations with a learned potential, and not DFT (78 atoms): 141 s on one shared H100.", "relaxations with a learned potential, and not DFT (78 atoms): 2 s on one shared H100.", "rev-vdW-DF2 relaxation of a slab in our DFT code, 4 runs (78 atoms): 59 to 111 s each on 16 vCPUs (AMD EPYC).", "rev-vdW-DF2 single point on a slab in our DFT code, with a search for lower electronic states (78 atoms): 252 s on 16 vCPUs (AMD EPYC).", "a search for a fragment's poses with the learned potential PET-MAD (65 atoms): 36 s on 16 vCPUs (AMD EPYC).", "a search for a fragment's poses among spectators with the learned potential PET-MAD (79 atoms): 408 s on 16 vCPUs (Intel Xeon)."]}